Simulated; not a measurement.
{"formula": "Pd3Ge2", "space_group": "Cmcm", "property": "electric field gradients and quadrupole couplings", "method": {"name": "r²SCAN", "program": "our DFT code", "known_error": "In our tests on 74 crystals, 83 quadrupole couplings of various elements lay typically 10% from the measured ones, and within 25% four times in five, though small ones can be far off."}, "notes": ["The gradients are for atoms at rest. Vzz is the tensor's principal value of largest size. A coupling is the size of eQVzz/h, for the isotope's tabulated quadrupole moment Q (Stone, IAEA, INDC(NDS)-0833, 2021). A site's number counts its element's sites in the structure's order."], "caution": "Some of these results are doubtful; see the notes after them.", "structure": {"cell": {"a": 3.279, "b": 12.537, "c": 7.695}, "sites": [["Pd", "4c", 0, 0.464, 0.25], ["Pd", "8f", 0, 0.341, 0.5564], ["Ge", "4a", 0, 0, 0], ["Ge", "4c", 0, 0.2594, 0.25]], "relaxed_in": "r²SCAN", "starting_structure": "a calculated one from the Open Quantum Materials Database"}, "values": {"sites": {"Pd1": {"Vzz_1e21_V_per_m2": 5.78, "asymmetry": 0.5, "isotope": "105Pd", "quadrupole_coupling_size_MHz": 92.3, "highest_NQR_line_MHz": 26.5}, "Pd2": {"Vzz_1e21_V_per_m2": 4.67, "asymmetry": 0.25, "isotope": "105Pd", "quadrupole_coupling_size_MHz": 74.5, "highest_NQR_line_MHz": 22.1}, "Ge1": {"Vzz_1e21_V_per_m2": 2.98, "asymmetry": 0.88, "Vzz_axis": "at 62° to its shortest bond (to Pd)", "isotope": "73Ge", "quadrupole_coupling_size_MHz": 14.1, "highest_NQR_line_MHz": 2.2}, "Ge2": {"Vzz_1e21_V_per_m2": -6.55, "asymmetry": 0.68, "Vzz_axis": "along c", "isotope": "73Ge", "quadrupole_coupling_size_MHz": 31.0, "highest_NQR_line_MHz": 4.98}}}, "ground_state": {"method": "r²SCAN", "program": "our DFT code", "energy_above_hull_meV_per_atom": 40, "magnetic_order": "none"}, "notes_on_the_results": {"notes": ["By Löwdin's projections, Ge1's p orbital along the axis of Vzz holds 0.88 electrons, and the two across it 0.93 each on average; Ge2's p orbital along the axis of Vzz holds 1.00 electrons, and the two across it 0.86 each on average. These counts move charge from anions to cations, so they compare only between sites with like neighbours, and to about 0.03 electron. In our tests an imbalance of under 0.2 electron followed the gradient poorly.", "The gradient at Pd1 and Pd2 is what is left of large parts that cancel. In our repeats of gradients over 0.3 × 10²¹ V/m² that passed our other checks, our DFT code's and VASP's sizes differed by over a quarter at 3 of 36 sites of Pd and 12 of 55 of Pt.", "At Pd1 and Pd2, a coarser mesh of k-points may change the gradient by up to a quarter, or by 0.04 × 10²¹ V/m² where it is small.", "Where the asymmetry is near 1, Vzz's sign and axis say little.", "The remaining notes are on the crystal's structure and ground state.", "Another structure of this formula, one built by analogy with a form of Pt₃Ge₂, in space group Pnma, lies 5 meV per atom below the crystal."]}, "run_times": {"this_property": ["Our DFT code, r²SCAN single point with electric field gradients, 2 runs (10 atoms): 15 s (1,344 k-points) and 24 s (2,880 k-points) on 16 vCPUs (AMD EPYC).", "Our DFT code, r²SCAN single point (10 atoms, 600 k-points): 40 s on 4 vCPUs (AMD EPYC).", "Together these used 13 vCPU-minutes."]}}